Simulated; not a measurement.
{"formula": "Zr3N", "space_group": "R-3c", "property": "optical response and colour of a metal", "method": {"name": "r²SCAN", "program": "dft", "known_error": "In our tests on 21 metals, its reflectance near 633 nm missed the measured one by 4 percentage points in the median, but by 19 to 28 in copper, TiN and AuAl₂, and in an earlier test by 38 in VN."}, "notes": ["The spectrum is that of independent particles, without local fields or spin–orbit coupling. The free electrons' damping isn't calculated, but taken as 0.1 eV. The transitions between bands are smeared by 0.1 eV, and their lifetimes, which would smooth peaks and dips, are left out.", "A reflectance is a flat surface's at normal incidence, and the colour is that of its mirror reflection in daylight. They and ε are means over polarisations. The film is free-standing and has that mean ε, and the sunlight is AM1.5G. The sphere is far smaller than the wavelength, and a value for a range is a mean over photon energy.", "The lowest plasmon is taken as the first energy at which ε₁ rises through zero with an ε₂ under 2, or under 5 if that zero is sharp. The strongest peak of energy loss can lie far higher. Over 8 eV ε₁ often grazes zero, so the plasmon can be many eV wide, and another zero could have counted. Its energy hasn't been tested against measurement."], "structure": {"cell": {"a": 5.672, "c": 15.718}, "sites": [["Zr", "18e", 0.3488, 0, 0.25], ["N", "6b", 0, 0, 0]], "relaxed_in": "r²SCAN", "starting_structure": "a calculated one, made by putting other elements into a structure from the Materials Project or the Crystallography Open Database and relaxing it with the learned potential PET-OMat"}, "values": {"unscreened_plasma_energy_of_free_electrons_eV": 3.06, "least_unscreened_plasma_energy_over_polarisations_eV": 2.73, "polarisation_of_plasmon_and_onset": "along c", "lowest_plasmon_eV": 13.67, "interband_onset_eV": null, "reflectance_percent": {"450 nm": 48, "550 nm": 53, "633 nm": 55, "650 nm": 54}, "permittivity_at_633_nm": {"ε1": 1.1, "ε2": 22}, "interband_ε2": {"0.5 eV": 43, "0.75 eV": 31, "1 eV": 27, "1.25 eV": 30, "1.5 eV": 24, "2 eV": 21, "3 eV": 12, "5 eV": 7.2}, "colour_CIELAB": {"L*": 78, "a*": 1, "b*": 4, "C*": 4}, "sunlight_absorbed_by_an_opaque_piece_percent": 46, "daylight_through_a_10_nm_film_percent": 24, "width_of_hyperbolic_range_eV": 0.0, "absorption_of_a_small_sphere_in_water_um2_per_um3": {"400 to 700 nm": 16, "700 to 1350 nm": 5.0}, "mean_interband_ε2_from_800_to_2500_nm": 30}, "ground_state": {"method": "r²SCAN", "program": "dft", "energy_above_hull_meV_per_atom": 13, "magnetic_order": "none"}, "notes_on_the_results": {"notes": ["The free electrons' plasma energy is 3.06 eV (2.7 across c and 3.6 along c). The plasmon is given for light polarised along c, where the crystal conducts best. That polarisation's ε₁ first rises through zero at 0.67 eV, but with an ε₂ of 28 that is too damped to count as a plasmon. The lowest zero that is sharp, or has little loss, is the plasmon at 13.67 eV.", "Up to 8 eV, the mean ε₂ of the transitions between bands has a local peak of 8.8 at 6.3 eV. For light polarised along c, the ε₂ of the transitions between bands is already over 1 at 0.3 eV, the lowest energy that is looked at, so no onset is given. A clear window, in which it stays under 1 just above the plasmon, is looked for only where the plasmon lies under 5 eV.", "At 633 nm, by axis, ε is 4.3 + 21i across c and −5.4 + 26i along c. Depending on the polarisation, it reflects 51% across c and 62% along c, a contrast of 11 points.", "The absorption of a small sphere of it in water has no strong, clear peak between 0.5 and 5 eV, but rises to 54 μm² per μm³ by 5 eV. The sphere's plasmon needs ε₁ near −3.5 and a small ε₂.", "From 2.47 eV to 3.63 eV, ε₁ is negative for one polarisation and positive for another, and that is the widest of several such stretches. But to count as hyperbolic it has to be larger in size than ε₂ in both, and no such range is 0.05 eV wide. Within that stretch it comes nearest at 3.04 eV, where ε is −2.8 + 12i across c and 2.5 + 11i along c."]}, "run_times": {"this_property": ["r²SCAN single point with independent-particle optics (8 atoms, 432 k-points, 74 empty bands): 6.2 min on 4 vCPUs (AMD EPYC)."]}}